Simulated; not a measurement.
{"material": "amorphous In₄₈Sn₂₀W₂₀Zn₁₂ oxide", "family": "amorphous oxide semiconductors", "design": {"base": "In", "second": "W", "second_percent": 20, "third": "Sn", "third_percent": 20, "fourth": "Zn", "fourth_percent": 12}, "nominal_atomic_percent": {"In": 16.9, "O": 64.79, "Sn": 7.04, "W": 7.04, "Zn": 4.23}, "method": "The learned potential PET-MAD-S 1.6 cooled 6 melts of about 99 atoms (starting temperature 3100 to 3700 K) at 69 to 80 K/ps, with its pressure corrected to DFT's, to 45% of their starting temperature, and then to 300 K in a few ps. r²SCAN+rVV10 then relaxed each glass's atoms and volume at 0 K. Springs kept the hot anions from pairing. So fast a quench leaves more disorder than a real glass has, and the composition may really crystallise or unmix. VASP then calculated the cells in r²SCAN+rVV10 at one k-point, without spin. A cell counts as relaxed if no force is over 0.15 eV/Å. A learned potential proposes how the ions follow a strain or a field, and directions in which it slides are pinned. That can leave one cell's modulus a fifth too high. The moduli are Voigt's averages, an upper bound. Neighbours are counted within 1.32 times the cation's usual distance to its three nearest anions, and their means are over the cations. The mean bond length averages each kind of bond's median. The formation energy is from the elements' crystals and molecules, whose runs had their own cutoff and k-meshes, with no correction. The electrons' responses are plain r²SCAN's. ε∞ is from our DFT code, by perturbation theory on a 3×3×3 mesh, with the cells as VASP had relaxed them. The ions' part of κ is VASP's, with Born charges from a finite field at one k-point. The spectrum is VASP's, of independent electrons on a 3×3×3 mesh, with the empty bands raised by HSE06's shift. Tauc's line is fitted where α is 30,000 to 200,000 per cm, and no gap is given where it ends well below the cells' lowest transitions. The index is at 633 nm, from our DFT code's ε∞, with that spectrum's dispersion.", "check_against_measurements": {"summary": "Against measurements on dense films and bulk glasses of oxides and oxynitrides, this method's mean error, and its root-mean-square error in a change, were: density 1% low and 5% (45 cases); Young's modulus 18% low and 21% (29 cases); index 1% high and 3% (34 cases); dielectric constant κ 3% low and 37% (76 cases); Tauc gap 13% low and 23% (31 cases, and 1 with no value). Over amorphous materials of all sorts, they were 1% high and 2% for 50 bond lengths, and 1% high and 13% for 53 coordination numbers. No formation energy or thermal conductivity was compared. Those cases had ε∞ from VASP's finite field at one k-point, so the index and κ with our DFT code's ε∞ haven't been compared with measurements.", "properties": {"density": {"bar": "met", "least_change_taken_as_resolved": "12%"}, "Young's modulus": {"bar": "missed, with an error in a change of 21% (23% among films), against a bar of 11% and 64% for predicting no change", "least_change_taken_as_resolved": "26%"}, "refractive index": {"bar": "missed, with an error in a change of 4.1% among films, against a bar of 3.5% and 19% for predicting no change", "least_change_taken_as_resolved": "7%"}, "dielectric constant κ": {"bar": "missed, with an error in a change of 37% (45% among films), against a bar of 15% and 90% for predicting no change", "least_change_taken_as_resolved": "57%"}, "mean bond length": {"bar": "missed, with an error in a change of 2.7% among films, against a bar of 2% and 22% for predicting no change", "least_change_taken_as_resolved": "4%"}, "mean coordination number": {"bar": "missed, with an error in a change of 13% (15% among films), against a bar of 10% and 69% for predicting no change", "least_change_taken_as_resolved": "17%"}}}, "density_g_per_cm3": {"mean": 6.712, "standard_error": 0.065, "cells": 6}, "youngs_modulus_gpa": {"mean": 86.607, "standard_error": 2.959, "cells": 6}, "refractive_index": {"mean": 2.096, "standard_error": 0.012, "cells": 4}, "static_dielectric_constant": {"mean": 15.869, "standard_error": 0.811, "cells": 4}, "tauc_gap_ev": {"mean": 3.284, "standard_error": 0.054, "cells": 4}, "mean_coordination": {"mean": 5.388, "standard_error": 0.039, "cells": 6}, "mean_bond_length_angstrom": {"mean": 2.054, "standard_error": 0.004, "cells": 6}, "formation_energy_ev_per_atom": {"mean": -1.89, "standard_error": 0.006, "cells": 6}, "reuss_lower_bound_on_youngs_modulus_gpa": 76.21, "neighbours": {"In": {"O": {"number": 5.63, "median_distance_angstrom": 2.154}}, "O": {"In": {"number": 1.462, "median_distance_angstrom": 2.154}, "Sn": {"number": 0.605, "median_distance_angstrom": 2.045}, "W": {"number": 0.564, "median_distance_angstrom": 1.833}, "Zn": {"number": 0.294, "median_distance_angstrom": 1.995}}, "Sn": {"O": {"number": 5.548, "median_distance_angstrom": 2.045}}, "W": {"O": {"number": 5.167, "median_distance_angstrom": 1.833}}, "Zn": {"O": {"number": 4.52, "median_distance_angstrom": 1.995}}}, "spectrum": {"note": "Near and below the gap it includes the defect states that so fast a quench leaves.", "photon_energy_ev": [2.3, 2.8, 3.3, 3.8, 4.3, 4.8, 5.3, 5.8, 6.3], "epsilon_2": [0.0, 0.0, 0.044, 0.327, 0.822, 1.604, 2.505, 3.27, 3.581]}, "notes_on_the_results": {"remarks": ["HSE06's highest filled and lowest empty levels at Γ, which may be a defect's, lie 3.03, 3.08, 3.24, 3.13 eV apart in the cells. It puts the six levels on each side of the gap 1.10 eV further apart, on average, than r²SCAN does.", "Tauc's line is fitted to the cells' mean r²SCAN spectrum of independent electrons, raised by that much, where α is 30,000 to 200,000 cm⁻¹. α first reaches 10,000 cm⁻¹ at 3.55 eV and 100,000 cm⁻¹ at 4.45 eV.", "The cells' own indices are 2.071, 2.122, 2.108, 2.082, and those cells' mean density is 6.662 g/cm³."]}, "run_times": ["r²SCAN response to a field in our DFT code, 4 runs (97 to 102 atoms): 32 to 38 s each on one H100."]}